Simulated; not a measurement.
{"material": "amorphous SiO₂/largely crystalline HfO₂ with an oxide layer of 75% Nb and 25% Ta", "family": "dipole layers between amorphous silica and largely crystalline hafnia", "design": {"dopant": "Ta", "codopant": "Nb", "share": 75}, "added_cations_1e14_per_cm2": {"Nb": 5.44, "Ta": 1.81}, "method": "Learned potentials made this structure. NEP89 quenched the two films, and PET-MAD relaxed them, and then, with every mass set to 25 u, melted the middle of the stack at 5000 K, held it at 3200 K for 4.5 ps, cooled it to 1400 K in 9 ps and then to 100 K, and relaxed it. r²SCAN at 500 eV (PAW, Γ point, dipole correction) then relaxed it for up to 12 steps, towards 0.12 eV/Å. Atoms tagged 0 stayed where the potentials put them, and those tagged 2 moved as one body. The undoped stacks' and crystalline oxides' values were calculated beforehand in the DFT code, with the same PAW files. A threshold shift is the vacuum step of a blank, which is the same stack with a layer of HfO₂, less this stack's.", "check_against_measurements": "This method missed its check: for six elements, differences between mean shifts were 0.32 V off, where 0.25 was allowed and predicting no change gives 0.44. That supports a large change's direction, and not its size. The other quantities are unchecked. No measured shift was compared for Nb.", "limits": "There is no silicon channel, gate metal or fixed charge, and the layer was put at the interface by hand. The potentials have no explicit long-range electrostatics. PET-MAD's energies favour large dipoles more than r²SCAN's do, so it probably exaggerates differences between layers. The slab's free faces can set its gap. The melt's height is fixed by an assumed volume for each oxide, which the added thickness mostly repeats.", "note": "This is one small glass. Its step scatters from glass to glass by 0.6 to 1.2 V, depending on the layer, so only the mean of many is a prediction. A state's shares are as the DFT code divides it among the atoms, and another division would give other shares.", "zero_of_the_shifts": "The blank only adds HfO₂ to HfO₂, which should shift nothing, yet its vacuum step lies 0.26 ± 0.05 V from that of the stack with no layer, for an unknown cause. So the zero of these shifts is unsure by about that much, and those from the blank were mostly more negative than the measured ones.", "threshold_shift_of_all_cells_V": {"mean": -0.292, "standard_error": 0.065, "cells": 128, "mean_from_the_stack_with_no_layer": -0.027}, "r2SCAN": {"vacuum_step_hafnia_less_silica_eV": -0.842, "slab_gap_eV": 3.001, "highest_filled_state_shares": {"O": 0.95, "Si": 0.0, "Hf": 0.05, "Ta": 0.0, "Nb": 0.0}, "lowest_empty_state_shares": {"O": 0.31, "Si": 0.0, "Hf": 0.01, "Ta": 0.03, "Nb": 0.64}, "threshold_shift_V": -0.78, "largest_force_left_eV_per_angstrom": 0.086, "dopants": {"Nb": {"effective_coordination_number": 5.11, "oxygen_bond_angstrom": 1.938, "share_of_its_oxygens_on_Si": 0.27, "share_of_its_oxygens_on_Hf": 0.35}, "Ta": {"effective_coordination_number": 5.14, "oxygen_bond_angstrom": 1.956, "share_of_its_oxygens_on_Si": 0.09, "share_of_its_oxygens_on_Hf": 0.45}}, "Si_O_Si_bridges": 43, "oxygens_on_one_Si": 10, "O_O_bonds": 0}, "structure_from_the_learned_potentials": {"cell_angstrom": [10.5, 10.5, 29.0], "elements": "O Si O Si O O O Si Si Si Si O O O O O O O Si O O O O O O O O Si Si O O O Si Si Si Si O O O O O Si O Si Si O O Si O O O Si Si Si O O Si O O O O O O O O O O Si Si O O Si O O O O Hf O Hf O Hf O O O O O O O Hf O O O O Hf O Hf Hf Hf Hf Hf O O O O O O O O Hf Hf O O O O O O O O Hf Hf O O Hf O Hf O O Hf O Hf O Hf O O Hf O Hf O Hf Hf O Hf O O Ta O O O Ta O Nb Nb O O O Nb O O Nb O O O Nb O O O O Nb O O O O", "tags": "1110001101110111100011001101110100101100111100011110000000010000010000011221121111111212211212212211222212111121112221121222222221121121221211221111111111111111111111111111", "positions_angstrom": [[8.78, 6.034, 12.622], [3.622, 2.127, 11.849], [6.971, 2.229, 9.91], [8.991, 2.382, 6.107], [5.299, 9.043, 7.006], [9.316, 6.219, 5.021], [1.805, 0.831, 15.383], [10.215, 10.421, 10.208], [4.609, 7.704, 7.589], [2.011, 4.586, 11.045], [6.598, 2.648, 11.433], [1.314, 0.166, 10.013], [9.418, 9.768, 7.368], [5.546, 0.761, 18.118], [6.942, 5.506, 9.303], [2.657, 6.06, 10.868], [4.423, 4.996, 9.347], [3.86, 3.095, 7.894], [1.38, 1.75, 6.466], [6.755, 5.609, 5.013], [2.942, 3.617, 11.97], [4.264, 7.749, 9.178], [10.026, 8.776, 5.02], [5.055, 3.831, 5.754], [6.218, 4.214, 11.375], [9.123, 0.86, 9.426], [8.08, 2.36, 7.461], [3.81, 7.196, 10.645], [9.952, 6.002, 11.462], [0.329, 7.385, 11.671], [10.437, 7.407, 7.218], [9.751, 0.056, 11.792], [5.292, 5.45, 5.687], [2.692, 6.386, 6.038], [2.58, 0.846, 9.19], [8.342, 5.941, 8.647], [5.216, 6.581, 11.2], [9.44, 5.783, 9.886], [0.071, 2.704, 6.379], [8.96, 0.892, 5.402], [1.955, 4.096, 9.484], [4.588, 1.336, 16.873], [0.524, 4.77, 11.662], [1.684, 7.905, 12.402], [9.948, 10.167, 5.87], [8.339, 5.241, 7.206], [8.464, 3.611, 5.188], [7.726, 1.398, 8.744], [3.25, 1.529, 17.835], [1.507, 9.298, 13.253], [5.235, 1.988, 12.005], [4.161, 2.634, 6.372], [5.199, 0.071, 7.521], [8.218, 5.172, 5.587], [0.951, 0.298, 5.868], [2.693, 2.35, 5.7], [10.4, 7.28, 5.588], [2.547, 5.174, 7.131], [3.906, 0.121, 8.499], [10.085, 8.895, 9.66], [8.208, 7.57, 8.487], [5.4, 6.366, 7.054], [3.919, 6.022, 5.004], [6.625, 0.3, 8.228], [1.715, 1.569, 8.029], [3.273, 1.704, 10.344], [4.995, 1.237, 6.395], [9.597, 8.398, 8.218], [3.162, 4.442, 8.459], [3.12, 7.67, 6.932], [1.366, 6.71, 5.186], [5.725, 5.306, 10.303], [10.428, 7.948, 18.266], [1.881, 9.699, 23.992], [1.882, 6.201, 23.996], [6.718, 7.74, 14.118], [4.172, 4.459, 19.845], [1.879, 2.698, 23.993], [6.725, 9.634, 18.642], [0.21, 6.298, 20.323], [4.245, 1.104, 19.848], [5.084, 2.708, 16.211], [5.388, 2.755, 20.334], [2.968, 6.217, 20.141], [5.326, 4.779, 18.121], [4.286, 4.451, 21.983], [6.804, 6.116, 16.406], [9.536, 4.457, 21.982], [3.032, 7.95, 23.568], [3.055, 1.136, 12.992], [8.873, 2.297, 16.436], [9.539, 7.949, 21.983], [2.955, 9.909, 19.727], [3.028, 0.949, 23.565], [6.807, 0.952, 22.179], [1.478, 6.156, 18.712], [0.446, 9.699, 22.463], [5.697, 6.201, 22.467], [4.021, 7.993, 19.852], [9.234, 7.866, 19.938], [9.532, 0.956, 21.98], [1.561, 4.451, 22.178], [9.572, 9.703, 23.931], [9.57, 2.703, 23.932], [8.214, 4.596, 17.985], [9.574, 6.201, 23.938], [9.177, 10.377, 15.1], [5.472, 7.965, 18.446], [1.315, 9.528, 18.553], [9.133, 4.242, 19.913], [6.811, 4.452, 22.177], [0.113, 4.413, 18.474], [2.902, 2.651, 20.13], [8.136, 6.118, 20.03], [4.282, 0.95, 21.982], [7.133, 6.2, 23.996], [4.323, 9.702, 23.94], [0.479, 1.02, 18.304], [5.44, 4.673, 16.053], [8.278, 0.951, 23.564], [5.429, 9.779, 20.312], [4.323, 6.198, 23.936], [8.282, 7.95, 23.567], [1.566, 7.95, 22.177], [3.028, 4.448, 23.567], [7.13, 2.703, 23.994], [6.813, 7.949, 22.178], [5.693, 2.702, 22.466], [7.132, 9.699, 23.993], [9.321, 0.882, 19.79], [4.43, 9.234, 13.714], [5.694, 9.7, 22.468], [0.209, 2.679, 20.305], [8.092, 9.65, 20.215], [0.443, 2.701, 22.464], [4.556, 0.191, 15.685], [8.28, 4.451, 23.566], [1.557, 0.95, 22.176], [1.566, 2.794, 18.65], [0.445, 6.202, 22.467], [8.597, 10.492, 17.989], [6.725, 6.226, 18.501], [4.288, 7.956, 21.986], [4.32, 2.7, 23.935], [6.074, 9.415, 14.669], [3.911, 5.8, 15.57], [10.152, 1.865, 14.114], [2.991, 8.331, 11.474], [9.028, 8.923, 16.678], [8.217, 2.502, 19.799], [0.039, 1.12, 16.03], [8.879, 0.862, 13.285], [6.576, 4.817, 14.299], [2.664, 8.626, 15.621], [7.868, 2.229, 12.384], [7.844, 6.144, 14.382], [7.992, 7.944, 18.188], [2.541, 7.881, 18.34], [2.39, 6.84, 15.398], [5.476, 6.162, 20.301], [0.344, 9.717, 16.659], [0.208, 9.628, 20.253], [2.859, 10.218, 14.245], [8.989, 7.545, 15.473], [0.768, 2.945, 16.567], [2.663, 4.5, 18.366], [6.965, 9.388, 16.375], [9.539, 3.979, 16.725], [7.079, 0.038, 13.627], [1.182, 6.139, 16.575], [9.2, 4.947, 15.204], [1.974, 6.763, 13.554]]}, "structure_after_r2SCAN": {"cell_angstrom": [10.5, 10.5, 29.0], "elements": "O Si O Si O O O Si Si Si Si O O O O O O O Si O O O O O O O O Si Si O O O Si Si Si Si O O O O O Si O Si Si O O Si O O O Si Si Si O O Si O O O O O O O O O O Si Si O O Si O O O O Hf O Hf O Hf O O O O O O O Hf O O O O Hf O Hf Hf Hf Hf Hf O O O O O O O O Hf Hf O O O O O O O O Hf Hf O O Hf O Hf O O Hf O Hf O Hf O O Hf O Hf O Hf Hf O Hf O O Ta O O O Ta O Nb Nb O O O Nb O O Nb O O O Nb O O O O Nb O O O O", "tags": "1110001101110111100011001101110100101100111100011110000000010000010000011221121111111212211212212211222212111121112221121222222221121121221211221111111111111111111111111111", "positions_angstrom": [[8.779, 6.048, 12.4], [3.678, 2.171, 11.782], [6.987, 2.238, 9.892], [8.991, 2.382, 6.107], [5.299, 9.043, 7.006], [9.316, 6.219, 5.021], [2.046, 0.856, 15.257], [10.26, 10.446, 10.142], [4.609, 7.704, 7.589], [2.047, 4.605, 11.021], [6.637, 2.682, 11.41], [1.363, 0.167, 9.996], [9.418, 9.768, 7.368], [5.793, 0.784, 17.793], [6.952, 5.536, 9.32], [2.662, 6.083, 10.794], [4.433, 5.007, 9.321], [3.86, 3.095, 7.894], [1.38, 1.75, 6.466], [6.755, 5.609, 5.013], [3.015, 3.668, 11.942], [4.309, 7.768, 9.165], [10.026, 8.776, 5.02], [5.055, 3.831, 5.754], [6.208, 4.23, 11.345], [9.154, 0.882, 9.383], [8.08, 2.36, 7.461], [3.816, 7.218, 10.608], [10.007, 6.005, 11.343], [0.348, 7.401, 11.568], [10.437, 7.407, 7.218], [9.826, 0.073, 11.716], [5.292, 5.45, 5.687], [2.692, 6.386, 6.038], [2.607, 0.87, 9.177], [8.342, 5.941, 8.647], [5.201, 6.593, 11.193], [9.526, 5.757, 9.774], [0.071, 2.704, 6.379], [8.96, 0.892, 5.402], [1.96, 4.085, 9.475], [4.805, 1.339, 16.573], [0.559, 4.778, 11.626], [1.687, 7.938, 12.294], [9.948, 10.167, 5.87], [8.339, 5.241, 7.206], [8.464, 3.611, 5.188], [7.734, 1.396, 8.736], [3.492, 1.551, 17.543], [1.528, 9.298, 13.184], [5.28, 2.007, 11.981], [4.161, 2.634, 6.372], [5.199, 0.071, 7.521], [8.218, 5.172, 5.587], [0.951, 0.298, 5.868], [2.693, 2.35, 5.7], [10.4, 7.28, 5.588], [2.547, 5.174, 7.131], [3.906, 0.121, 8.499], [10.115, 8.913, 9.631], [8.208, 7.57, 8.487], [5.4, 6.366, 7.054], [3.919, 6.022, 5.004], [6.625, 0.3, 8.228], [1.715, 1.569, 8.029], [3.312, 1.782, 10.276], [4.995, 1.237, 6.395], [9.597, 8.398, 8.218], [3.162, 4.442, 8.459], [3.12, 7.67, 6.932], [1.366, 6.71, 5.186], [5.718, 5.327, 10.293], [10.662, 7.972, 17.923], [2.168, 9.71, 23.651], [2.169, 6.212, 23.656], [6.804, 7.732, 13.857], [4.445, 4.457, 19.523], [2.166, 2.71, 23.652], [6.965, 9.656, 18.308], [0.472, 6.33, 19.998], [4.505, 1.115, 19.532], [5.28, 2.692, 15.869], [5.662, 2.755, 19.991], [3.239, 6.22, 19.831], [5.619, 4.75, 17.823], [4.573, 4.462, 21.642], [7.004, 6.13, 16.096], [9.822, 4.468, 21.641], [3.318, 7.961, 23.227], [3.066, 1.132, 12.84], [9.134, 2.39, 16.202], [9.826, 7.96, 21.642], [3.222, 9.908, 19.358], [3.315, 0.961, 23.224], [7.093, 0.963, 21.839], [1.741, 6.142, 18.427], [0.732, 9.71, 22.122], [5.983, 6.212, 22.126], [4.277, 8.005, 19.518], [9.493, 7.896, 19.614], [9.819, 0.967, 21.639], [1.848, 4.462, 21.837], [9.859, 9.714, 23.59], [9.857, 2.715, 23.592], [8.519, 4.686, 17.659], [9.86, 6.212, 23.598], [9.328, 10.465, 14.886], [5.718, 7.974, 18.114], [1.575, 9.526, 18.194], [9.394, 4.26, 19.593], [7.097, 4.464, 21.836], [0.393, 4.422, 18.195], [3.165, 2.662, 19.826], [8.398, 6.145, 19.721], [4.569, 0.962, 21.642], [7.42, 6.212, 23.655], [4.61, 9.713, 23.6], [0.733, 1.03, 17.972], [5.631, 4.65, 15.765], [8.564, 0.963, 23.224], [5.69, 9.788, 19.975], [4.61, 6.21, 23.595], [8.569, 7.961, 23.226], [1.852, 7.962, 21.836], [3.315, 4.46, 23.226], [7.416, 2.714, 23.653], [7.1, 7.961, 21.838], [5.979, 2.713, 22.126], [7.418, 9.711, 23.652], [9.586, 0.903, 19.465], [4.547, 9.278, 13.435], [5.98, 9.711, 22.127], [0.472, 2.674, 19.977], [8.356, 9.675, 19.879], [0.73, 2.712, 22.123], [4.729, 0.165, 15.431], [8.567, 4.463, 23.225], [1.844, 0.961, 21.835], [1.835, 2.805, 18.339], [0.732, 6.213, 22.126], [8.848, 10.528, 17.654], [6.984, 6.238, 18.198], [4.575, 7.968, 21.645], [4.606, 2.712, 23.594], [6.21, 9.421, 14.407], [4.087, 5.768, 15.324], [10.381, 1.919, 13.901], [2.97, 8.38, 11.352], [9.251, 8.932, 16.376], [8.486, 2.526, 19.447], [0.242, 1.158, 15.809], [9.012, 0.963, 13.154], [6.714, 4.77, 14.034], [2.87, 8.592, 15.422], [7.938, 2.336, 12.334], [7.931, 6.154, 14.174], [8.231, 7.962, 17.873], [2.785, 7.858, 18.016], [2.566, 6.809, 15.18], [5.746, 6.176, 19.964], [0.556, 9.716, 16.32], [0.488, 9.637, 19.902], [2.984, 10.19, 14.07], [9.156, 7.604, 15.133], [1.032, 2.996, 16.267], [2.939, 4.503, 18.053], [7.154, 9.399, 16.087], [9.85, 4.075, 16.403], [7.239, 0.022, 13.386], [1.321, 6.082, 16.303], [9.39, 5.007, 14.893], [2.066, 6.754, 13.375]]}, "run_times": ["melt and quench of 2 cells with the learned potential PET-MAD, 64 runs (172 atoms): 2,526 to 6,703 s each on 4 vCPUs (AMD EPYC, Intel Xeon).", "r²SCAN relaxation, 128 runs (172 atoms): 105 to 1,336 s each on 16 vCPUs (AMD EPYC, Intel Xeon).", "HSE06 single point, 4 runs (172 atoms): 536 to 884 s each on 16 vCPUs (AMD EPYC)."]}